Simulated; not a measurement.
{"series": "Rh(acac)(CO)2* → Rh(CO)2* + acac* (acac is acetylacetonate, C5H7O2), on the clean faces of conductors", "what_changes": "the face", "about": "These values are gathered from the members' own records, and the series may have further members that aren't given here. A pair of members is compared in the methods that have both. The methods disagree on it if two put it in opposite orders, each by more than any stated margin, and it's otherwise too close to tell if one is within that margin. Signs are counted likewise. A percentage is null where the mean size is within the margin. Agreement between methods doesn't show that they're right.", "quantities": [{"quantity": "the reaction's energy, in eV", "methods_and_checks": ["Plane-wave PAW DFT. rev-vdW-DF2 made the structures and vibrations, from starts that learned potentials proposed, and r²SCAN+rVV10, optB88-vdW and RPBE are single points on those structures. optB88-vdW is close kin to rev-vdW-DF2, so their agreement shows little, and RPBE has no dispersion, so it binds large fragments too weakly. A star marks what is adsorbed. Each fragment is alone in its cell on a clean face, where a film that grows is crowded and rough. Energies are electronic, with no zero-point energy unless they say so. Against 9 binding energies of H, O and small molecules on Ru, Rh and Ir, derived from measurements, the mean absolute error was 0.33 eV (29% of the mean size) in rev-vdW-DF2, 0.49 (43%) in r²SCAN+rVV10, 0.33 (29%) in optB88-vdW and 0.29 (25%) in RPBE. In rev-vdW-DF2, all of them were too strong. RPBE's error is mostly that of NH₃ and two alkanes, which it binds too weakly or not at all. In rev-vdW-DF2, 7 differences between them of over 0.2 eV (0.61 on average) were 25% off, and 100% had the right sign. So rev-vdW-DF2 missed our pass mark (0.2 eV and 25%, with differences under 50% off and 85% right in sign). Trends between faces are barely tested. No measured case had a halogen, a precursor or a large ligand, or was on Mo or a compound. In all 26 whole reactions that were checked against tabulated enthalpies (of metal halides, carbonyls and RuO₄), all four methods put the way from the gaseous precursor to the film too far uphill, by a mean 1.6 to 1.9 eV a molecule (47% to 57% of the mean size). Their spread doesn't show this error, and how it's shared among the steps is unknown."], "members": [{"member": "MnP-type RhSi(011)", "rev-vdW-DF2": -0.92, "r²SCAN+rVV10": -0.94, "optB88-vdW": -0.85, "RPBE": -0.64}, {"member": "Rh(100)", "rev-vdW-DF2": 0.15, "r²SCAN+rVV10": 0.22, "optB88-vdW": 0.14, "RPBE": -0.12}, {"member": "Rh(111)", "note": "Rh(CO)2* has a ligand that touches its Rh only by another atom than the usual C, which is 2.59 Å away.", "rev-vdW-DF2": 0.21, "r²SCAN+rVV10": 0.13, "optB88-vdW": 0.35, "RPBE": 0.41}, {"member": "Rh(211)", "rev-vdW-DF2": -0.29, "r²SCAN+rVV10": -0.34, "optB88-vdW": -0.22, "RPBE": -0.38}, {"member": "RhAl(110)", "rev-vdW-DF2": -0.73, "r²SCAN+rVV10": -0.65, "optB88-vdW": -0.74, "RPBE": -0.79}], "agreement": {"margin": 0.05, "all methods but RPBE": {"on_each_member's_sign": {"agree": 5, "disagree": 0}, "on_each_pair's_order": {"agree": 9, "disagree": 1}}, "all methods": {"on_each_member's_sign": {"agree": 4, "disagree": 1}, "on_each_pair's_order": {"agree": 8, "disagree": 2}}, "r²SCAN+rVV10 against rev-vdW-DF2": {"on_each_member's_sign": {"agree": 5, "disagree": 0}, "on_each_pair's_order": {"agree": 9, "disagree": 1}, "mean_difference": 0.0, "mean_absolute_difference_as_percent_of_the_mean_size": 13.0, "mean_absolute_difference_in_changes_between_members_as_percent_of_their_mean_size": 14.0}, "optB88-vdW against rev-vdW-DF2": {"on_each_member's_sign": {"agree": 5, "disagree": 0}, "on_each_pair's_order": {"agree": 10, "disagree": 0}, "mean_difference": 0.052, "mean_absolute_difference_as_percent_of_the_mean_size": 13.0, "mean_absolute_difference_in_changes_between_members_as_percent_of_their_mean_size": 12.1}, "RPBE against rev-vdW-DF2": {"on_each_member's_sign": {"agree": 4, "disagree": 1}, "on_each_pair's_order": {"agree": 9, "disagree": 1}, "mean_difference": 0.012, "mean_absolute_difference_as_percent_of_the_mean_size": 39.1, "mean_absolute_difference_in_changes_between_members_as_percent_of_their_mean_size": 44.3}}}, {"quantity": "the barrier, as the rise from the reactants to the highest of them, the top and the products, in eV", "methods_and_checks": ["Plane-wave PAW DFT. rev-vdW-DF2 made the structures and vibrations, from starts that learned potentials proposed, and r²SCAN+rVV10, optB88-vdW and RPBE are single points on those structures. optB88-vdW is close kin to rev-vdW-DF2, so their agreement shows little, and RPBE has no dispersion, so it binds large fragments too weakly. A star marks what is adsorbed. Each fragment is alone in its cell on a clean face, where a film that grows is crowded and rough. Energies are electronic, with no zero-point energy unless they say so. Against 15 barriers of small molecules on Ru, Rh, Ir and NiAl, derived from measurements (three are those of functionals that match molecular beams, one of them RPBE), the mean absolute error was 0.41 eV (46% of the mean size) in rev-vdW-DF2, 0.50 (55%) in r²SCAN+rVV10, 0.35 (39%) in optB88-vdW and 0.16 (18%) in RPBE. On average rev-vdW-DF2 put the 7 from the gas 0.56 eV (77%) too low, the 5 splittings on the surface 0.29 eV (31%) too low and the 3 recombinations 0.28 eV (22%) too high. In rev-vdW-DF2, 29 differences between them of over 0.2 eV (0.87 on average) were 58% off, and 86% had the right sign. So rev-vdW-DF2 missed our pass mark (0.2 eV and 25%, with differences under 50% off and 85% right in sign). RPBE met it. Trends between faces are barely tested. No measured case had a halogen, a precursor or a large ligand, or was on Mo or a silicide. In all 26 whole reactions that were checked against tabulated enthalpies (of metal halides, carbonyls and RuO₄), all four methods put the way from the gaseous precursor to the film too far uphill, by a mean 1.6 to 1.9 eV a molecule (47% to 57% of the mean size). Their spread doesn't show this error, and how it's shared among the steps is unknown."], "members": [{"member": "MnP-type RhSi(011)", "rev-vdW-DF2": 0.1, "r²SCAN+rVV10": 0.17, "optB88-vdW": 0.05, "RPBE": 0.0}, {"member": "Rh(100)", "rev-vdW-DF2": 1.06, "r²SCAN+rVV10": 1.09, "optB88-vdW": 0.96, "RPBE": 0.77}, {"member": "Rh(111)", "note": "Rh(CO)2* has a ligand that touches its Rh only by another atom than the usual C, which is 2.59 Å away. ", "rev-vdW-DF2": 0.96, "r²SCAN+rVV10": 0.95, "optB88-vdW": 0.98, "RPBE": 0.9}, {"member": "Rh(211)", "rev-vdW-DF2": 0.33, "r²SCAN+rVV10": 0.34, "optB88-vdW": 0.36, "RPBE": 0.39}, {"member": "RhAl(110)", "rev-vdW-DF2": 0.41, "r²SCAN+rVV10": 0.47, "optB88-vdW": 0.24, "RPBE": 0.15}], "agreement": {"margin": 0.05, "all methods but RPBE": {"on_each_member's_sign": {"agree": 4, "disagree": 0, "too_close_to_tell": 1}, "on_each_pair's_order": {"agree": 8, "disagree": 1, "too_close_to_tell": 1}}, "all methods": {"on_each_member's_sign": {"agree": 4, "disagree": 0, "too_close_to_tell": 1}, "on_each_pair's_order": {"agree": 8, "disagree": 2}}, "r²SCAN+rVV10 against rev-vdW-DF2": {"on_each_member's_sign": {"agree": 5, "disagree": 0}, "on_each_pair's_order": {"agree": 10, "disagree": 0}, "mean_difference": 0.032, "mean_absolute_difference_as_percent_of_the_mean_size": 6.3, "mean_absolute_difference_in_changes_between_members_as_percent_of_their_mean_size": 8.2}, "optB88-vdW against rev-vdW-DF2": {"on_each_member's_sign": {"agree": 4, "disagree": 0, "too_close_to_tell": 1}, "on_each_pair's_order": {"agree": 8, "disagree": 1, "too_close_to_tell": 1}, "mean_difference": -0.054, "mean_absolute_difference_as_percent_of_the_mean_size": 12.9, "mean_absolute_difference_in_changes_between_members_as_percent_of_their_mean_size": 20.4}, "RPBE against rev-vdW-DF2": {"on_each_member's_sign": {"agree": 4, "disagree": 0, "too_close_to_tell": 1}, "on_each_pair's_order": {"agree": 8, "disagree": 2}, "mean_difference": -0.13, "mean_absolute_difference_as_percent_of_the_mean_size": 26.9, "mean_absolute_difference_in_changes_between_members_as_percent_of_their_mean_size": 35.3}}}]}